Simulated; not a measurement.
{"formula": "Cu10Mn2Fe3Sn5S20", "space_group": "I222", "property": "magnetic ground state among collinear orders", "method": {"name": "r²SCAN", "program": "dft", "known_error": "On insulators without a U in our tests, it told rightly whether a magnet has a net moment or is an antiferromagnet in 124 of 135, missed measured ordered moments by 0.4 μB on average, and gave an order to 9 of 22 that really have none. Its competing phases and elements may have used any of our builds. Put on one zero, their energies agreed within 0.13 meV per atom in nine of ten, but about one magnetic run in fifty ended in another state."}, "notes": ["The moments are spins alone, and a site's is that within a sphere whose radius is about 0.4 of its atom's shortest bond.", "A label such as Cu3 counts that element's sites, in the structure's order.", "The values with spin–orbit coupling rest on a further run, with no atom moved and the spins started along c. All the others leave it out."], "caution": "Some of these results are doubtful; see the notes after them.", "structure": {"cell": {"a": 5.461, "b": 10.699, "c": 27.311}, "sites": [["Cu", "4g", 0, 0.2492, 0], ["Cu", "8k", 0.0028, 0.2515, 0.5992], ["Cu", "8k", 0.0021, 0.2491, 0.1992], ["Mn", "4i", 0, 0, 0.3002], ["Fe", "2c", 0, 0, 0.5], ["Fe", "4i", 0, 0, 0.0995], ["Sn", "2b", 0.5, 0, 0], ["Sn", "4j", 0, 0.5, 0.0987], ["Sn", "4j", 0, 0.5, 0.3009], ["S", "8k", 0.2387, 0.1322, 0.5473], ["S", "8k", 0.2394, 0.1313, 0.9482], ["S", "8k", 0.2391, 0.1313, 0.1473], ["S", "8k", 0.247, 0.1354, 0.3503], ["S", "8k", 0.248, 0.1357, 0.7496]], "relaxed_in": "r²SCAN", "starting_structure": "a calculated one from the Materials Project"}, "values": {"magnetic_order": "antiferromagnetic", "kind_of_order_is_decided_in_this_method": true, "net_moment_μB_per_formula_unit": 0.0, "site_moments_μB": {"Cu3": 0.0, "Mn": [4.14, -4.14], "Fe1": [3.23, -3.23], "Fe2": [3.23, -3.23], "S1": [0.06, -0.06], "S2": [0.04, -0.04], "S3": [0.04, -0.04]}, "with_spin_orbit": {"sizes_of_spin_moments_μB": {"Mn": 4.14, "Fe": 3.23}}, "without_it_on_the_same_k_points": {"sizes_of_spin_moments_μB": {"Mn": 4.14, "Fe": 3.23}}, "list_of_orders": [{"order": "the ground state's order (spins opposed in all of the Fe2–Fe2 pairs at 5.44 Å, all of the Fe1–Mn pairs at 5.46 Å and half of the Fe2–Mn pairs at 5.48 Å)", "energy_meV_per_magnetic_atom": -10.9}, {"order": "spins opposed in all of the Fe2–Fe2 pairs at 5.44 Å, none of the Fe1–Mn pairs at 5.46 Å and none of the Fe2–Mn pairs at 5.48 Å", "energy_meV_per_magnetic_atom": -10.4}, {"order": "spins opposed in all of the Fe2–Fe2 pairs at 5.44 Å, all of the Fe1–Mn pairs at 5.46 Å and none of the Fe2–Mn pairs at 5.48 Å", "energy_meV_per_magnetic_atom": -10.3}, {"order": "Fe opposed to Mn (spins opposed in none of the Fe2–Fe2 pairs at 5.44 Å, all of the Fe1–Mn pairs at 5.46 Å and all of the Fe2–Mn pairs at 5.48 Å)", "energy_meV_per_magnetic_atom": -4.0}, {"order": "parallel spins", "energy_meV_per_magnetic_atom": 0}]}, "ground_state": {"method": "r²SCAN", "program": "dft", "energy_above_hull_meV_per_atom": 16}, "notes_on_the_results": {"notes": ["By their coarse meshes of k-points, the list's energies can be several meV off.", "Spins are opposed in all of the Fe2–Fe2 pairs at 5.44 Å and in all of the Fe1–Mn pairs at 5.46 Å.", "This is the lowest state found from 25 collinear starts. The list's distances and energies, per Mn or Fe atom, are from rougher runs with fewer k-points, on the structure relaxed from parallel spins. With the full k-points, and relaxed only where that promised a gain, this state lies 10.8 meV per Mn or Fe atom below parallel spins. Relaxing this order promised next to no gain, so its structure is the one to which the parallel start relaxed. The list leaves out further states, from −10.2 up.", "Without a U, the gap in r²SCAN of a compound with moments on an open d shell can be several times too narrow."]}}